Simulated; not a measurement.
{"formula": "BaWO4", "space_group": "I4_1/a", "property": "point defect", "of": {"defect": "Nb on W's site"}, "method": {"name": "DD-RSH-CAM supercell at one k-point, with the atoms held where r²SCAN left them after a search in PBEsol, and corrected for its size", "program": "VASP 6.6.1, with our DFT code for the band gap and the permittivities, and pydefect 0.10.1 for the correction", "known_error": "Four deep acceptors' levels were 0.4 to 1.2 eV deeper than measured."}, "notes": ["Charges from +3 to −1 were calculated, in a supercell of 60 atoms whose images lie 10.9 Å apart. There, at one mean-value k-point, away from Γ, VASP relaxed 17 defect structures with PBEsol, and then, with r²SCAN, the best at each charge that the defect held. A relaxation stops, often at its first step in the second functional, once it is predicted to gain under 4 meV more in the first or 8 meV in the second, and that gain is counted. One that runs out of steps may have up to 50 meV left. The size correction (after Kumagai and Oba) uses a static permittivity of 7.6 to 9.2 by axis.", "Where Nb has a partly filled d or f shell, its levels are less sure, since its structures and spins are r²SCAN's, and a hybrid too can misplace such a shell.", "This Nb has no valence electron left to give once the defect's charge is −1, so at +1 the further holes are on the host's atoms, some of which may have formed a new bond. Only the nearest neighbours are listed, so longer bonds may be left out.", "The remaining notes are on the crystal's structure and ground state.", "In a wide-gap oxide of Ti, V, Nb, Ta, Mo or W, the gap in r²SCAN is typically 0 to 15% below the measured edge of absorption, by our tests."], "caution": "Some of these results are doubtful; see the notes after them.", "structure": {"origin_choice": 2, "cell": {"a": 5.644, "c": 12.683}, "sites": [["Ba", "4a", 0, 0.25, 0.125], ["W", "4b", 0, 0.25, 0.625], ["O", "16f", 0.125, 0.0197, 0.7036]], "relaxed_in": "r²SCAN", "starting_structure": "a calculated one from the Materials Project"}, "values": {"host_band_gap_eV": 8.26, "stable_charges": [1, -1], "further_charges_may_be_stable": true, "transition_levels": [{"charges": "+1/-1", "above_valence_band_eV": 3.07, "below_conduction_band_eV": 5.2}]}, "ground_state": {"method": "r²SCAN", "program": "our DFT code", "energy_above_hull_meV_per_atom": 0, "magnetic_order": "none"}, "notes_on_the_results": {"notes": ["VASP then ran DD-RSH-CAM on five of the defect's structures and on the perfect cell, with the atoms held. Those are the states that were stable in r²SCAN or might become so, and the hybrid hasn't tested any other charge. The valence-band top is the perfect cell's highest level, moved by r²SCAN's step from its k-point to the true top, and the gap of 8.3 eV is DD-RSH-CAM's by our DFT code. These values leave out spin–orbit coupling, which narrows the ground state's gap by 0.05 eV. DD-RSH-CAM's share of exact exchange falls from 100% at short range to 31% at long range, which is the inverse of the crystal's electronic permittivity, and is half way between at 0.4 Å. Where a band edge is made of d levels whose shell isn't full, DD-RSH-CAM's gap can be far too wide: by 1 to 3 eV in the monoxides from MnO to NiO (Liu et al., 2020, J. Phys.: Condens. Matter 32, 015502). In our tests it is 0.7 eV too wide in TiO₂, whose shell is empty, and in LiCoO₂, whose cobalt has no moment, it is 6.5 eV where HSE06 gives 4.2.", "A charge of +2 isn't counted, since in r²SCAN the last carrier at +2 lies on the host, and is repelled by the defect.", "As the Fermi level rises through the gap, the defect's charge seems to go from +2 to +1, then −1. (+2/+1) isn't settled, and came out 1.91 eV above the valence-band top and 6.36 eV below the conduction-band bottom. (+1/−1) lies 3.07 eV above the valence-band top and 5.20 eV below the conduction-band bottom. It takes more than one electron at once, but there the charge 0 lies 0.01 eV higher, so near that a negative U isn't shown.", "Counting from the valence-band top, the study from r²SCAN's energies, in HSE06's gap of 6.3 eV, has (+2/+1) at 0.70 eV; (+1/0) unsettled at 1.29 eV; (0/−1) at 1.88 eV. That puts (+2/+1) 5.62 eV and (0/−1) 4.44 eV below HSE06's conduction-band bottom. That study's energy at a charge of 0 isn't plain r²SCAN's, whose self-interaction tends to spread a carrier. The trapped hole's energy is taken from its orbital, as calculated in the same structure without that carrier. Not all of that study's levels are settled.", "At a charge of −1, it has 4 O at 1.87 Å, where W had 4 O at 1.78 Å. At a charge of +1, it has 5 O at 1.81 to 2.08 Å, where W had 4 O at 1.78 Å, and lies 0.7 Å off the site, and one O atom has moved 1.5 Å off its site. At a charge of +2, with one unpaired electron and 90% of the atoms' spin on two O, it has 5 O at 1.78 to 2.14 Å, where W had 4 O at 1.78 Å, and lies 0.8 Å off the site, and one O atom has moved 1.6 Å off its site.", "At a charge of +2, DD-RSH-CAM leaves a force of 2.4 eV/Å, net of any in the perfect cell, on an atom, so that state might gain up to some tenths of an eV by relaxing. With self-interaction taken out, the study in r²SCAN traps a hole 1.88 eV from the valence-band top, at a charge of 0. Methods can differ by half an eV or more on such a carrier, even on one structure.", "The remaining notes are on the crystal's structure and ground state.", "The crystal's relaxation began in space group C2/c with 12 atoms in the primitive cell, and ended within 0.03 Å of the higher symmetry of space group I4_1/a."]}, "run_times": {"this_property": ["Our DFT code, r²SCAN DFPT permittivity and Born charges with their ground state (12 atoms, 45 k-points, further k-points of its own for the field's response): 12 s on 16 vCPUs (AMD EPYC).", "Our DFT code, RPA@r²SCAN dielectric matrix at one q-point with its ground state (12 atoms, 4 k-points, 843 empty bands, 150 eV screening cutoff): 15 s on 16 vCPUs (AMD EPYC).", "Our DFT code, DD-RSH-CAM single point (12 atoms, 32 k-points): 37 s on 16 vCPUs (AMD EPYC).", "Our DFT code, DD-RSH-CAM's screened stand-in single point with band energies (12 atoms, 32 k-points, bands at 6 k-points): 1.7 min on 16 vCPUs (AMD EPYC).", "Our DFT code, r²SCAN single point, 2 runs (12 atoms): 8 s (45 k-points) and 17 s (180 k-points) on 4 vCPUs (AMD EPYC).", "Our DFT code, HSE06 single point with band energies (12 atoms, 32 k-points, bands at 6 k-points): 72 s on 16 vCPUs (AMD EPYC).", "Our DFT code, r²SCAN single point with band energies (12 atoms, 112 k-points, bands at 4 k-points): 10 s on 4 vCPUs (AMD EPYC).", "Our DFT code, r²SCAN DFPT Γ-point phonons, permittivity and Born charges with their ground state (12 atoms, 45 k-points, further k-points of its own for the field's response): 12 s on 16 vCPUs (AMD EPYC).", "pydefect, finite-size charge corrections, 26 runs: 2 to 3 s each on 4 vCPUs, summing to 63 s.", "Its runs, timed or not, include those on the perfect crystal, and the semilocal search for the defect's structures."]}}